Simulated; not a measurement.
{"material": "amorphous Y₁O₁.₀₉N₀.₂₇ on monolayer WSe₂", "family": "amorphous insulators on monolayer channels", "design": {"channel": "WSe2", "host": "Y", "guest": null, "share": 0.4, "nitrogen": 0.2}, "what": "one periodic stack of amorphous Y₁O₁.₀₉N₀.₂₇ and monolayer WSe₂, with two interfaces", "formula": "W12Y50H8N14O58Se24", "method": "A stack is periodic, with one perfect trigonal prismatic sheet of 12 formula units between the two faces of a film of the insulator. The film was melted and quenched alone by the learned potential PET-MAD, with every mass set to 25 u, and four hydrogens on each face, which extra anions balance (two H₂O in an oxide). Restraints kept it within 21 Å, the anions apart, and each hydrogen on an anion near its face. That potential, with D3's dispersion, laid the sheet on the film and set the stack's height. Then r²SCAN+rVV10 relaxed its atoms for up to about eight steps at Γ, and r²SCAN at one other k-point lined up the sheet and the film's middle by the potentials at their atoms. The insulator's edges are medians over 6 cells of the glass alone, which PET-MAD quenched and r²SCAN relaxed. They are from PBE0 with 1/ε∞ of exact exchange, in one snapshot of PET-MAD's zero-point and 300 K vibrations. The sheet is cut from the 2H crystal, as r²SCAN+rVV10 relaxes that. Its edges are the free sheet's in HSE06, each moved as spin–orbit coupling moves r²SCAN's. The code is our DFT code, but for the crystal, the spin–orbit shifts and the glass's ε∞, which are VASP's.", "check_against_measurements": {"summary": "This method failed its check, against 20 barriers for holes by photoemission on MoS₂ and WS₂ of one or more layers. A change of insulator was 1.31 eV off (root mean square), where 0.5 was allowed and predicting no change gives 1.28. The values were 1.0 eV off, and the worst, one each of TiO₂ and ZnO, 2.5 eV. Three changes of channel on silica were 0.95 eV off, against 0.57. Six conduction edges by internal photoemission were from 0.4 eV too low to 1.4 eV too high. These figures are from before hydrogen was tethered to the anions in the melt. The channel's gap, which the barrier for electrons subtracts, is unchecked, as are the density, the permittivity and the bonds.", "properties": {}}, "caveats": ["The barriers rest on the dipoles of the film's faces, which the potential and the assumed amount of hydrogen set, and the standard errors leave that out. The potential feels no long-range field, and nothing keeps a film unpolarised. So a stack's barriers are for the film's middle, between faces whose own can differ by 2 eV. An insulator that is grown on a sheet may meet it quite differently, and its screening of the sheet's gap isn't included.", "A stack has a gap if r²SCAN gives it over 0.3 eV at its one k-point. The others are averaged in, and the mean is unsound if they are the majority.", "By our own rule, a cell is partly crystallised if its cations' strongest Bragg peak is over half a perfect crystal's. Glassy ones have 0.15 to 0.4 of it, and some lie between.", "The hybrid's gaps of these glasses can miss those of real films by about 2 eV either way. Silica's is 9.9 eV against a measured 8.9 (Afanas'ev and Stesmans, 2000).", "The quick quench leaves defects in some films, such as molecules of water, or silicon with under four anions."], "this_stack": {"electron_barrier_ev": 2.283, "hole_barrier_ev": -0.246, "r2scan_gap_at_one_k_point_ev": 0.3}, "mean_of_all_stacks": {"electron_barrier_ev": 2.386, "hole_barrier_ev": -0.349, "percent_with_a_gap": 56.25}, "partly_crystallised": false, "strongest_bragg_peak_of_the_cations": 0.456, "closest_pair_across_without_hydrogen": {"atoms": "Se–N", "angstrom": 3.08}, "hydrogens_on_no_anion": 0, "oxygens_with_two_or_more_hydrogens": 0, "quench_ps": 14.7, "structure_from_learned_potential": {"lattice_angstrom": [[11.424, 0.0, 0.0], [-5.712, 9.894, 0.0], [0.0, 0.0, 26.207]], "sites_fractional": [["W", 0.17, 0.6683, 0.0587], ["Se", 0.836, 0.3358, 0.998], ["Se", 0.8386, 0.3348, 0.1238], ["W", 0.3376, 0.0012, 0.0606], ["Se", 0.0019, 0.6677, 0.9963], ["Se", 0.0057, 0.6687, 0.1237], ["W", 0.1717, 0.1685, 0.0604], ["Se", 0.8384, 0.8346, 0.9961], ["Se", 0.8364, 0.8348, 0.1235], ["W", 0.3348, 0.4993, 0.0581], ["Se", 0.0058, 0.1672, 0.9968], ["Se", 0.0039, 0.1676, 0.1233], ["W", 0.5044, 0.8349, 0.0576], ["Se", 0.1685, 0.5006, 0.995], ["Se", 0.1711, 0.5029, 0.1219], ["W", 0.5049, 0.3373, 0.0616], ["Se", 0.1714, 0.0007, 0.9974], ["Se", 0.1704, 0.0007, 0.1236], ["W", 0.6711, 0.668, 0.0594], ["Se", 0.3388, 0.333, 0.9964], ["Se", 0.3363, 0.3367, 0.124], ["W", 0.8376, 0.0009, 0.0596], ["Se", 0.5041, 0.6666, 0.9948], ["Se", 0.4997, 0.6659, 0.1196], ["W", 0.6711, 0.1678, 0.0611], ["Se", 0.3367, 0.8362, 0.9952], ["Se", 0.3399, 0.8332, 0.1213], ["W", 0.8372, 0.503, 0.0609], ["Se", 0.5051, 0.1709, 0.9997], ["Se", 0.5039, 0.1679, 0.1246], ["W", 0.0032, 0.8338, 0.0603], ["Se", 0.6706, 0.5007, 0.9969], ["Se", 0.6716, 0.5043, 0.1247], ["W", 0.0045, 0.3344, 0.0598], ["Se", 0.6725, 0.0043, 0.9955], ["Se", 0.6693, 0.9981, 0.1231], ["Y", 0.6073, 0.2808, 0.3057], ["O", 0.7662, 0.7035, 0.5572], ["O", 0.0204, 0.5457, 0.6394], ["Y", 0.7351, 0.0461, 0.6446], ["O", 0.9087, 0.2494, 0.8881], ["Y", 0.6905, 0.0514, 0.4793], ["Y", 0.6939, 0.6743, 0.2837], ["N", 0.3876, 0.7497, 0.3157], ["Y", 0.4798, 0.4468, 0.3819], ["Y", 0.0061, 0.2018, 0.7238], ["O", 0.2676, 0.1217, 0.6617], ["O", 0.5863, 0.0889, 0.274], ["O", 0.444, 0.6994, 0.762], ["Y", 0.2054, 0.5457, 0.3447], ["N", 0.6338, 0.1768, 0.648], ["Y", 0.1255, 0.2635, 0.4029], ["Y", 0.4095, 0.022, 0.6631], ["Y", 0.4875, 0.6384, 0.6867], ["O", 0.8049, 0.2652, 0.5191], ["O", 0.406, 0.1304, 0.3322], ["Y", 0.9348, 0.495, 0.5346], ["O", 0.1852, 0.1399, 0.244], ["O", 0.4752, 0.2733, 0.5413], ["Y", 0.4265, 0.3101, 0.7078], ["O", 0.4634, 0.4589, 0.7658], ["N", 0.6684, 0.6481, 0.3668], ["O", 0.2028, 0.8232, 0.6978], ["Y", 0.2327, 0.0382, 0.3862], ["O", 0.1751, 0.6063, 0.7821], ["O", 0.1392, 0.4703, 0.4228], ["O", 0.3771, 0.7527, 0.5032], ["Y", 0.638, 0.6851, 0.4763], ["Y", 0.8139, 0.5902, 0.407], ["Y", 0.0132, 0.1355, 0.8482], ["Y", 0.9107, 0.37, 0.4022], ["N", 0.9815, 0.2074, 0.6307], ["O", 0.0903, 0.727, 0.5354], ["Y", 0.3222, 0.0827, 0.8308], ["O", 0.2893, 0.3986, 0.3462], ["O", 0.0074, 0.5521, 0.3433], ["Y", 0.8642, 0.9523, 0.4024], ["Y", 0.3076, 0.8896, 0.5054], ["Y", 0.2787, 0.4853, 0.7794], ["N", 0.5811, 0.7513, 0.2317], ["O", 0.5328, 0.4878, 0.6502], ["Y", 0.3478, 0.6786, 0.2328], ["Y", 0.3108, 0.3542, 0.2691], ["Y", 0.1389, 0.445, 0.6319], ["O", 0.7221, 0.2461, 0.8205], ["O", 0.4654, 0.0731, 0.8865], ["O", 0.8505, 0.6194, 0.6931], ["N", 0.3618, 0.2462, 0.4278], ["O", 0.8288, 0.4215, 0.2546], ["Y", 0.3478, 0.8292, 0.7671], ["O", 0.3342, 0.644, 0.6326], ["Y", 0.0302, 0.6206, 0.7328], ["Y", 0.7905, 0.4045, 0.6637], ["O", 0.1867, 0.9715, 0.4725], ["Y", 0.929, 0.3986, 0.816], ["O", 0.795, 0.992, 0.8383], ["N", 0.9041, 0.1519, 0.444], ["O", 0.7464, 0.4266, 0.5824], ["O", 0.8991, 0.1224, 0.2436], ["O", 0.0202, 0.8551, 0.6111], ["Y", 0.6871, 0.9771, 0.2579], ["Y", 0.1427, 0.7567, 0.6163], ["Y", 0.9913, 0.2259, 0.5264], ["O", 0.0523, 0.0634, 0.5401], ["Y", 0.5618, 0.2788, 0.4505], ["O", 0.6399, 0.3642, 0.7251], ["Y", 0.4837, 0.7782, 0.5766], ["O", 0.9169, 0.5211, 0.4569], ["N", 0.2287, 0.7938, 0.2353], ["O", 0.2249, 0.3968, 0.7038], ["Y", 0.2835, 0.5356, 0.4866], ["Y", 0.2725, 0.1822, 0.5041], ["N", 0.7544, 0.9082, 0.3238], ["Y", 0.6678, 0.8897, 0.7696], ["Y", 0.3692, 0.9388, 0.2971], ["O", 0.9628, 0.9731, 0.6902], ["N", 0.2017, 0.4692, 0.2556], ["O", 0.642, 0.8129, 0.6383], ["O", 0.8632, 0.7881, 0.4514], ["O", 0.1897, 0.3095, 0.4892], ["Y", 0.5525, 0.7707, 0.3691], ["Y", 0.7051, 0.5577, 0.761], ["O", 0.6969, 0.7318, 0.7297], ["O", 0.1924, 0.8894, 0.8018], ["N", 0.8919, 0.581, 0.8032], ["Y", 0.9809, 0.005, 0.2852], ["O", 0.5082, 0.9338, 0.7051], ["N", 0.3984, 0.1115, 0.7493], ["O", 0.4796, 0.5947, 0.5384], ["Y", 0.9782, 0.8404, 0.523], ["Y", 0.6177, 0.1984, 0.5646], ["Y", 0.6725, 0.0832, 0.8698], ["Y", 0.9763, 0.3328, 0.2628], ["O", 0.6551, 0.8713, 0.4407], ["Y", 0.147, 0.9778, 0.7322], ["Y", 0.0811, 0.0751, 0.6224], ["O", 0.2082, 0.1604, 0.8814], ["O", 0.4408, 0.5927, 0.4253], ["O", 0.5269, 0.4311, 0.2889], ["Y", 0.042, 0.7049, 0.2874], ["O", 0.9106, 0.7853, 0.269], ["O", 0.6364, 0.497, 0.463], ["O", 0.918, 0.3893, 0.7304], ["N", 0.6999, 0.3543, 0.382], ["O", 0.1763, 0.8577, 0.3396], ["O", 0.0066, 0.3107, 0.3404], ["O", 0.1012, 0.4482, 0.5478], ["O", 0.7841, 0.0834, 0.7285], ["O", 0.5435, 0.9676, 0.8074], ["Y", 0.6232, 0.1588, 0.7481], ["O", 0.3529, 0.9145, 0.588], ["O", 0.0689, 0.3156, 0.8026], ["Y", 0.5895, 0.4909, 0.5703], ["O", 0.5117, 0.0774, 0.4842], ["O", 0.6561, 0.0007, 0.5613], ["Y", 0.8162, 0.7692, 0.6525], ["O", 0.1072, 0.109, 0.7795], ["N", 0.064, 0.0659, 0.3629], ["H", 0.616, 0.7425, 0.1968], ["H", 0.1901, 0.1116, 0.2098], ["H", 0.2027, 0.8245, 0.2028], ["H", 0.804, 0.4226, 0.2195], ["H", 0.9453, 0.6604, 0.8276], ["H", 0.9316, 0.2844, 0.9224], ["H", 0.4523, 0.0944, 0.921], ["H", 0.2359, 0.1851, 0.9164]]}, "structure_after_r2scan": {"lattice_angstrom": [[11.424, 0.0, 0.0], [-5.712, 9.894, 0.0], [0.0, 0.0, 26.207]], "sites_fractional": [["W", 0.1226, 0.5944, 0.0618], ["Se", 0.7884, 0.2633, 0.9994], ["Se", 0.7917, 0.2626, 0.1264], ["W", 0.2916, 0.9302, 0.0633], ["Se", 0.9564, 0.596, 0.9986], ["Se", 0.9592, 0.5975, 0.1268], ["W", 0.1241, 0.0969, 0.0627], ["Se", 0.7909, 0.7626, 0.9988], ["Se", 0.7921, 0.7642, 0.126], ["W", 0.2894, 0.4307, 0.0622], ["Se", 0.959, 0.0962, 0.998], ["Se", 0.9577, 0.0965, 0.1263], ["W", 0.4602, 0.7639, 0.0612], ["Se", 0.1239, 0.4295, 0.9979], ["Se", 0.122, 0.4285, 0.1263], ["W", 0.4602, 0.2643, 0.0642], ["Se", 0.1251, 0.9296, 0.9992], ["Se", 0.1238, 0.9302, 0.1265], ["W", 0.6237, 0.5964, 0.0628], ["Se", 0.2945, 0.2651, 0.0004], ["Se", 0.2914, 0.2657, 0.1264], ["W", 0.7917, 0.9311, 0.062], ["Se", 0.4578, 0.5957, 0.9981], ["Se", 0.4552, 0.5959, 0.126], ["W", 0.6227, 0.0963, 0.0631], ["Se", 0.291, 0.7637, 0.9986], ["Se", 0.2924, 0.7602, 0.1245], ["W", 0.7908, 0.4312, 0.0632], ["Se", 0.4564, 0.0969, 0.0003], ["Se", 0.4573, 0.0956, 0.1281], ["W", 0.9579, 0.7628, 0.0626], ["Se", 0.6241, 0.4296, 0.9994], ["Se", 0.6257, 0.4321, 0.1278], ["W", 0.9578, 0.262, 0.0619], ["Se", 0.6258, 0.9327, 0.9978], ["Se", 0.6249, 0.9307, 0.1258], ["Y", 0.6192, 0.2997, 0.3055], ["O", 0.7772, 0.7256, 0.5578], ["O", 0.0351, 0.569, 0.6406], ["Y", 0.7414, 0.065, 0.6432], ["O", 0.9295, 0.2682, 0.8884], ["Y", 0.6987, 0.0721, 0.4775], ["Y", 0.7078, 0.6961, 0.2841], ["N", 0.4037, 0.766, 0.3152], ["Y", 0.4915, 0.4651, 0.3821], ["Y", 0.007, 0.2466, 0.7191], ["O", 0.2783, 0.1432, 0.6608], ["O", 0.5976, 0.1034, 0.2761], ["O", 0.4543, 0.7185, 0.7605], ["Y", 0.2247, 0.5605, 0.3444], ["N", 0.644, 0.1987, 0.6472], ["Y", 0.1383, 0.2794, 0.4035], ["Y", 0.4207, 0.0408, 0.6632], ["Y", 0.4979, 0.6564, 0.6853], ["O", 0.8101, 0.2901, 0.5129], ["O", 0.4159, 0.1497, 0.3317], ["Y", 0.9446, 0.5187, 0.5301], ["O", 0.1967, 0.1482, 0.2448], ["O", 0.488, 0.2951, 0.5403], ["Y", 0.4413, 0.3277, 0.7073], ["O", 0.4762, 0.4793, 0.7636], ["N", 0.6796, 0.6692, 0.3672], ["O", 0.2158, 0.8432, 0.6968], ["Y", 0.2457, 0.0561, 0.3877], ["O", 0.1837, 0.6208, 0.7828], ["O", 0.1506, 0.4884, 0.4212], ["O", 0.3871, 0.773, 0.5022], ["Y", 0.6482, 0.7056, 0.4772], ["Y", 0.8208, 0.6102, 0.4092], ["Y", 0.0262, 0.1484, 0.8442], ["Y", 0.9235, 0.3846, 0.4009], ["N", 0.9882, 0.235, 0.6292], ["O", 0.0972, 0.7486, 0.5351], ["Y", 0.3214, 0.0997, 0.8281], ["O", 0.3019, 0.4123, 0.346], ["O", 0.0275, 0.5503, 0.3269], ["Y", 0.8763, 0.9707, 0.403], ["Y", 0.3155, 0.9084, 0.5049], ["Y", 0.2929, 0.5042, 0.7774], ["N", 0.597, 0.7707, 0.2275], ["O", 0.5473, 0.5078, 0.6498], ["Y", 0.3661, 0.6985, 0.2345], ["Y", 0.3233, 0.3638, 0.2702], ["Y", 0.1548, 0.473, 0.6279], ["O", 0.7502, 0.2673, 0.8173], ["O", 0.5009, 0.1414, 0.8818], ["O", 0.8646, 0.6417, 0.6924], ["N", 0.3731, 0.2658, 0.4284], ["O", 0.8175, 0.4088, 0.2506], ["Y", 0.3598, 0.8502, 0.7665], ["O", 0.3478, 0.667, 0.6308], ["Y", 0.0458, 0.6421, 0.7314], ["Y", 0.8046, 0.4266, 0.6621], ["O", 0.1951, 0.9936, 0.4739], ["Y", 0.9536, 0.4256, 0.816], ["O", 0.8088, 0.0126, 0.8349], ["N", 0.9154, 0.1712, 0.4432], ["O", 0.7602, 0.4483, 0.5814], ["O", 0.9114, 0.1457, 0.244], ["O", 0.0325, 0.8815, 0.6117], ["Y", 0.7021, 0.9982, 0.2572], ["Y", 0.1509, 0.7796, 0.6156], ["Y", 0.0004, 0.2471, 0.5254], ["O", 0.0609, 0.087, 0.5416], ["Y", 0.5738, 0.2975, 0.4507], ["O", 0.6558, 0.3848, 0.7249], ["Y", 0.4946, 0.7999, 0.5754], ["O", 0.9422, 0.5489, 0.4513], ["N", 0.2507, 0.822, 0.2351], ["O", 0.2371, 0.4253, 0.701], ["Y", 0.2936, 0.5558, 0.4857], ["Y", 0.2839, 0.2038, 0.5049], ["N", 0.7664, 0.9242, 0.3225], ["Y", 0.6766, 0.9098, 0.7668], ["Y", 0.3865, 0.958, 0.3], ["O", 0.9756, 0.9981, 0.6918], ["N", 0.222, 0.4851, 0.2529], ["O", 0.6529, 0.8343, 0.6373], ["O", 0.8726, 0.8073, 0.4528], ["O", 0.2002, 0.3305, 0.4903], ["Y", 0.5666, 0.7899, 0.3698], ["Y", 0.7197, 0.5793, 0.7595], ["O", 0.7075, 0.752, 0.7284], ["O", 0.2044, 0.9022, 0.7999], ["N", 0.9052, 0.5997, 0.8021], ["Y", 0.9915, 0.0245, 0.2863], ["O", 0.5229, 0.9538, 0.7048], ["N", 0.4108, 0.1262, 0.7468], ["O", 0.4897, 0.6145, 0.5383], ["Y", 0.9897, 0.8669, 0.5238], ["Y", 0.6293, 0.2208, 0.5635], ["Y", 0.6896, 0.1081, 0.8672], ["Y", 0.9917, 0.3604, 0.2664], ["O", 0.6671, 0.8911, 0.441], ["Y", 0.159, 0.9983, 0.7301], ["Y", 0.0906, 0.1013, 0.624], ["O", 0.1886, 0.1369, 0.8884], ["O", 0.4511, 0.6114, 0.4246], ["O", 0.541, 0.4511, 0.2881], ["Y", 0.064, 0.7313, 0.2877], ["O", 0.9248, 0.804, 0.2701], ["O", 0.6514, 0.5179, 0.4649], ["O", 0.9369, 0.4068, 0.7289], ["N", 0.7132, 0.377, 0.3818], ["O", 0.1932, 0.8696, 0.3436], ["O", 0.0217, 0.3188, 0.3413], ["O", 0.1087, 0.4725, 0.545], ["O", 0.7918, 0.1045, 0.7267], ["O", 0.5524, 0.9843, 0.8093], ["Y", 0.6358, 0.1807, 0.7473], ["O", 0.3619, 0.9329, 0.5871], ["O", 0.0843, 0.3318, 0.7999], ["Y", 0.6024, 0.512, 0.5698], ["O", 0.5171, 0.0941, 0.4822], ["O", 0.6682, 0.0252, 0.5597], ["Y", 0.8275, 0.7919, 0.6525], ["O", 0.1576, 0.1336, 0.7866], ["N", 0.0759, 0.0793, 0.3637], ["H", 0.6317, 0.7501, 0.1947], ["H", 0.2036, 0.1149, 0.2117], ["H", 0.2306, 0.8655, 0.2047], ["H", 0.7834, 0.3887, 0.2162], ["H", 0.9675, 0.6831, 0.8237], ["H", 0.9653, 0.3057, 0.9215], ["H", 0.5261, 0.2207, 0.9023], ["H", 0.2011, 0.1332, 0.9244]]}, "definitions": "The barrier for holes is the channel's valence edge less the insulator's, and that for electrons is the insulator's conduction edge less the channel's. By our own rule, the glass's valence edge passes over one filled level for every 20 anions, which in oxides usually puts it 0.2 to 0.7 eV under the highest, and with nitrogen can put it further. Its conduction edge passes over up to as many empty levels that are spread over fewer than ten atoms.", "run_times": ["r²SCAN and HSE06 on the channel in our DFT code, 2 runs (3 to 12 atoms): 24 to 45 s each on 16 vCPUs (AMD EPYC, Intel Xeon).", "melt, quench and vibrations of the glass with PET-MAD, 6 runs (97 atoms): 2,168 to 2,797 s each on 4 vCPUs (AMD EPYC).", "r²SCAN relaxation of the glass in our DFT code, 6 runs (97 atoms): 116 to 589 s each on 16 vCPUs (AMD EPYC, Intel Xeon).", "levels of the glass in our DFT code, once with HSE06 and twice with dielectric-dependent PBE0, 6 runs (97 atoms): 223 to 347 s each on 16 vCPUs (AMD EPYC).", "melt and quench of the film with PET-MAD, 16 runs (130 atoms): 1,766 to 2,475 s each on 4 vCPUs (AMD EPYC).", "relaxation of the sheet on the film with PET-MAD and D3, 16 runs (166 atoms): 445 to 884 s each on 4 vCPUs (AMD EPYC).", "r²SCAN+rVV10 relaxation of the stack in our DFT code, 16 runs (166 atoms): 114 to 439 s each on 16 vCPUs (AMD EPYC, Intel Xeon)."]}